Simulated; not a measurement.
{"property": "formation energy and charge levels of a defect in a 2D semiconductor or insulator", "host": "monolayer GaS (GaSe type)", "formula": "GaS", "defect": "In on a site of Ga", "symbol": "In_Ga", "series": ["Atoms on a site of Ga, in monolayer GaS, with what is put in changing", "Monolayers with In on the site of a cation, with the host changing"], "method": "Plane-wave PAW DFT in our DFT code, on a free-standing monolayer that repeats only in its plane, with no symmetry and no vibrations. r²SCAN+rVV10 made 65 rough relaxations in a cell of 48 sites at one k-point, from different sites, remade bonds, random moves and net spins, and from the lowest neutral shapes among 120 relaxations in the learned potential PET-MAD and in another. r²SCAN+rVV10 relaxed the lowest few at each charge in the main cell of 144 sites at Γ, and HSE06, which has no dispersion here, relaxed the lowest few of those, and each charge's shape at the next. r²SCAN+rVV10 also tried HSE06's lowest. rev-vdW-DF2 relaxed only r²SCAN+rVV10's lowest, or failing that HSE06's. Each of these three functionals has its own lattice, which is held. Forces were brought under 0.025 eV/Å. The charges from −2 to +2 were tried. The screened hybrid is a single point on HSE06's structure. It is r²SCAN with a share of exact exchange that follows the sheet's calculated screening, from 15% at short range to 100% at long range. Spin–orbit coupling is only in the values that name it, which are single points with any moment along the normal. Each listed charge's lowest state in the main cell was tested by our DFT code's search for lower electronic states. A charged cell is corrected to a lone defect by our own form of the dielectric-slab correction (after Komsa and others, Phys. Rev. X 4, 031044), with r²SCAN+rVV10's static polarisabilities and the far atoms' potentials.", "lab_check_and_known_error": "This kind missed its lab check for levels, sites and ionisation energies, and passed it for the type of doping. The levels were measured by tunnelling in Mo and W dichalcogenides on substrates, while these sheets are free, and are themselves uncertain by 0.1 to 0.35 eV. With spin–orbit shifts added, HSE06's one-electron levels missed 21 measured depths by 0.30 eV on average (14% of the gap, against a mark of 10%), mostly by being shallower, and ordered 87% of clearly different pairs rightly. Its charge transition levels missed 12 by 0.29 eV (15%), the screened hybrid's by 0.27 (14%), and both ordered only 55% rightly. HSE06 had the measured type of doping in 24 of 26 cases, and the site, shape or spin in 10 of 14, some of them measured on thicker crystals, and two hosts' ionisation energies missed by 3% on average. Before doubtful measurements were set aside those were 25 of 29, 10 of 15 and, for three hosts, 6%. No formation energy was checked against a measurement. In r²SCAN+rVV10, and mostly in Mo and W dichalcogenides, a cell about twice as large moved formation energies and levels by 0.02 eV on average (under 1% of the mean energy or gap), though a shallow carrier's can move by 0.2. In that functional VASP repeated 49 formation energies to 0.02 eV on average (0.7% of their mean size), and 99 levels to under 0.01 eV (0.3% of the gap). In 59 cases from across this kind, a search with three times the starts found an HSE06 state that was over 0.1 eV lower (4% of a typical gap) at 10 of 195 charges, by up to 0.85 eV, though at none in a Mo or W dichalcogenide.", "definitions": "A defect counts as named while its guests stay near their sites and no other atom leaves its own by most of a bond. Other defects of the same atoms, such as swaps, weren't searched in full. Charge transition levels are thermodynamic, between the lowest shapes and spins found at each charge, and include the weakly screened energy of charging a sheet in vacuum. Of the band gaps, only the screened hybrid's and G₀W₀'s have that energy too, so a level just beyond another method's edge (a negative depth) can be inside a free sheet's gap. The screened hybrid's depths can be a few tenths of an eV too large, as its gap is mostly wider than G₀W₀'s and lacks spin–orbit coupling. A substrate or a dielectric would narrow the gap, and make donors and acceptors shallower. A carrier spreads over the cell if its mean weight on the outer half of the atoms is over 60% of that on all. A charge that is only such a carrier isn't counted, and a method that doesn't hold a charge has no value for its levels. A defect that is positive at mid-gap acts as a donor, and one that is negative as an acceptor, while a neutral one may still be a deep trap. There two charges are given where a level lies within 0.1 eV, and a neutral defect's spread carrier counts as given up. The screening length is 2π times the in-plane polarisability. One-electron levels are Kohn–Sham eigenvalues above that method's valence band, aligned by the far atoms with no charge correction. They're among the ten bands on either side of the last filled one, less those that spread over the cell. Without spin or spin–orbit coupling each holds two electrons. HSE06's solid reservoirs have r²SCAN+rVV10's cells, which are scaled to its own minimum unless they hold layers, chains or molecules. In a limit that is rich in one of the host's elements, the monolayer sets the other's, and no further compound is considered. A method in which the monolayer is unstable against its elements has no such limits. Heights count from the bent sheet, and nearest atoms are in Å from the defect's middle, with z along the normal. Moments are Hirshfeld's. A small v is a vacancy.", "notes": ["In HSE06 the level to the charge -2 lies well inside the conduction band, and isn't listed.", "In the screened hybrid the charge +1 isn't listed as stable, since it's the lowest only at Fermi levels where the perfect sheet itself traps carriers, or within 0.05 eV of those."], "host_values": {"lattice_constants_Å": {"HSE06": [3.598], "r²SCAN+rVV10": [3.577], "rev-vdW-DF2": [3.61]}, "bonds_in_HSE06_Å": {"Ga–S": [2.33], "Ga–Ga": [2.46]}, "band_gap_eV": {"HSE06": 3.24, "screened hybrid": 4.29, "r²SCAN+rVV10": 2.81, "rev-vdW-DF2": 2.43, "r²SCAN+rVV10 with spin–orbit coupling": 2.8, "G₀W₀ from r²SCAN, on HSE06's structure": 4.25}, "valence_band_from_the_vacuum_eV": {"HSE06": -6.78, "screened hybrid": -7.34, "r²SCAN+rVV10": -6.49, "rev-vdW-DF2": -6.45, "r²SCAN+rVV10 with spin–orbit coupling": -6.49}, "static_screening_length_in_r²SCAN+rVV10_Å": 32.8, "carriers_trapped_by_the_perfect_sheet": {"about": "In the same cells and methods, the sheet with no defect was searched for a pair of holes or of electrons that traps itself, from joined atoms and broken bonds, and in HSE06 for a single carrier, from a few distortions. A positive depth means that they are lower trapped than in the band, and a negative one that the state is metastable. No barrier to trapping was calculated, and none of this was checked against a measurement.", "states": [{"carriers": "two electrons", "structure_in_HSE06": "Of the host's atoms, these have drawn together: Ga–Ga from 4.36 to 2.71 Å. Of the host's atoms, these have drawn apart: Ga–S from 2.33 to 3.26 Å and Ga–S from 2.33 to 3.27 Å.", "transition": "(0/-2)", "below_the_conduction_band_eV": {"HSE06": -0.64, "screened hybrid": -0.13, "r²SCAN+rVV10": -0.77}}, {"carriers": "a hole", "structure_in_HSE06": "No bond is made or broken. The largest moment is 0.12 μB, on Ga.", "transition": "(+1/0)", "above_the_valence_band_eV": {"HSE06": -0.27, "screened hybrid": 0.25}}, {"carriers": "two holes", "structure_in_HSE06": "Of the host's atoms, these have drawn apart: Ga–Ga from 2.46 to 4.32 Å.", "transition": "(+2/0)", "above_the_valence_band_eV": {"HSE06": -0.43, "screened hybrid": 0.01, "r²SCAN+rVV10": -0.83}}]}, "formation_energy_eV_per_formula_unit": {"HSE06": -1.55, "r²SCAN+rVV10": -1.46, "rev-vdW-DF2": -1.28}}, "formation_energy_when_neutral_eV": {"from solid In (I4/mmm) and solid Ga (Cmce)": {"HSE06": 0.38, "r²SCAN+rVV10": 0.31, "rev-vdW-DF2": 0.4}, "on the two limits": "They are lower bounds, since a guest's own compounds with the host's elements may form first, which can raise them by several eV.", "Ga-rich, with In from solid In (I4/mmm)": {"HSE06": 0.38, "r²SCAN+rVV10": 0.31, "rev-vdW-DF2": 0.4}, "S-rich, with In from solid In (I4/mmm)": {"HSE06": -1.17, "r²SCAN+rVV10": -1.15, "rev-vdW-DF2": -0.88}}, "charge_with_the_Fermi_level_at_mid_gap": {"HSE06": "0", "screened hybrid": "0", "r²SCAN+rVV10": "0", "rev-vdW-DF2": "0"}, "charges_stable_within_the_gap": {"HSE06": [0], "screened hybrid": [0, -1]}, "charge_transition_levels": [{"transition": "(+2/+1)", "caution": "Some of these results are doubtful; see the notes after them.", "from_the_vacuum_eV": {"HSE06": -7.49, "screened hybrid": -7.72}, "above_the_valence_band_eV": {"HSE06": -0.72, "screened hybrid": -0.38}, "below_the_conduction_band_eV": {"HSE06": 3.95, "screened hybrid": 4.68}, "notes_on_the_results": {"caution": ["In HSE06 and the screened hybrid the perfect sheet's own level for trapped holes is deeper than this one or within 0.2 eV of it, so in this step the defect holds them little better, if at all. At the charge +2 the carrier is lower when spread over the cell in r²SCAN+rVV10, where a higher state that holds it is counted."]}}, {"transition": "(+1/0)", "from_the_vacuum_eV": {"HSE06": -7.07, "screened hybrid": -7.11}, "above_the_valence_band_eV": {"HSE06": -0.29, "screened hybrid": 0.23}, "below_the_conduction_band_eV": {"HSE06": 3.53, "screened hybrid": 4.06}, "notes_on_the_results": {"caution": ["In HSE06 and the screened hybrid the perfect sheet's own level for trapped holes is deeper than this one or within 0.2 eV of it, so in this step the defect holds them little better, if at all."]}}, {"transition": "(0/-1)", "caution": "Some of these results are doubtful; see the notes after them.", "from_the_vacuum_eV": {"HSE06": -3.22, "screened hybrid": -3.22, "r²SCAN+rVV10": -3.3, "r²SCAN+rVV10 with spin–orbit coupling": -3.3}, "above_the_valence_band_eV": {"HSE06": 3.55, "screened hybrid": 4.12, "r²SCAN+rVV10": 3.19, "r²SCAN+rVV10 with spin–orbit coupling": 3.19}, "below_the_conduction_band_eV": {"HSE06": -0.31, "screened hybrid": 0.17, "r²SCAN+rVV10": -0.38, "r²SCAN+rVV10 with spin–orbit coupling": -0.38}, "notes_on_the_results": {"caution": ["At the charge -1 the carrier is lower when spread over the cell in r²SCAN+rVV10, where a higher state that holds it is counted."]}}], "agreement_of_the_methods": "HSE06, r²SCAN+rVV10 and rev-vdW-DF2 agree on the sign of the formation energy from the elements, and span 0.09 eV, or 23% of the largest. HSE06, screened hybrid, r²SCAN+rVV10 and rev-vdW-DF2 agree on its charge at mid-gap. From the vacuum, the 2 functionals' (+2/+1) levels span 0.23 eV, or 7% of HSE06's gap. From the vacuum, the 2 functionals' (+1/0) levels span 0.04 eV, or 1% of HSE06's gap. From the vacuum, the 3 functionals' (0/-1) levels span 0.08 eV, or 2% of HSE06's gap.", "states": [{"charge": 2, "method": "HSE06", "net_spin_μB": 0, "structure": "One In lies 1.17 Å outwards from a site of Ga, with 3 S at 2.37 Å. From it, that site's other neighbours are 1 Ga at 4.50 Å.", "Bader_charges_e": ["In +1.30"], "one_electron_levels_in_the_gap_eV": {"HSE06": ["2.27: empty, 40% on S, 34% on Ga, 25% on In", "2.56: empty, 42% on S, 35% on Ga, 23% on In", "2.89: empty, 47% on S, 45% on Ga, 9% on In", "3.05 (×2): empty, 62% on Ga, 37% on S"], "r²SCAN+rVV10 with spin–orbit coupling": ["1.46 (×2): empty", "2.19 (×2): empty", "2.51 (×2): empty", "2.61 (×4): empty", "2.79 (×2): empty"]}, "charge_correction_eV": 3.23, "nearest_atoms": ["In 0.00 0.00 2.37", "S 0.00 2.37 2.44", "S 2.05 -1.18 2.44", "S -2.05 -1.19 2.44", "Ga 0.00 0.00 -2.13"]}, {"charge": 1, "method": "HSE06", "net_spin_μB": 1, "structure": "One In lies 0.08 Å outwards from a site of Ga, with 3 S at 2.45 Å and 1 Ga at 2.78 Å.", "largest_moments_μB": ["In 0.17", "Ga 0.14", "S 0.10", "S 0.10", "S 0.10", "S 0.09", "S 0.09"], "Bader_charges_e": ["In +1.00"], "one_electron_levels_in_the_gap_eV": {"HSE06": ["0.43: down, empty, 57% on S, 25% on Ga, 17% on In"]}, "charge_correction_eV": 0.79, "nearest_atoms": ["In 0.00 0.00 1.32", "S 0.00 2.24 2.32", "S 1.94 -1.12 2.32", "S -1.94 -1.12 2.32", "Ga 0.00 0.00 -1.46"]}, {"charge": 0, "method": "HSE06", "net_spin_μB": 0, "structure": "One In lies on a site of Ga, with 3 S at 2.50 Å and 1 Ga at 2.60 Å.", "Bader_charges_e": ["In +0.91"], "one_electron_levels_in_the_gap_eV": {"HSE06": [], "r²SCAN+rVV10 with spin–orbit coupling": []}, "nearest_atoms": ["In 0.00 0.00 1.25", "S -1.92 -1.11 2.42", "S 0.00 2.21 2.42", "S 1.92 -1.11 2.42", "Ga 0.00 0.00 -1.35", "Ga -1.79 3.14 1.27", "Ga 1.83 -3.12 1.27", "Ga 3.62 -0.02 1.27", "Ga 1.79 3.14 1.27", "Ga -1.83 -3.12 1.27", "Ga -3.62 -0.02 1.26"]}, {"charge": -1, "method": "HSE06", "net_spin_μB": 1, "structure": "One In lies 0.07 Å inwards and 0.23 Å sideways from a site of Ga, with 3 S at 2.53 (×2) and 2.62 Å and 1 Ga at 2.58 Å.", "largest_moments_μB": ["In 0.14", "Ga 0.08", "Ga 0.07", "Ga 0.07", "S 0.06", "Ga 0.06", "Ga 0.06"], "Bader_charges_e": ["In +0.79"], "one_electron_levels_in_the_gap_eV": {"HSE06": ["0.04 (×2): up, filled, 65% on S, 35% on Ga", "2.85: up, filled, 49% on Ga, 38% on S, 13% on In", "0.03 (×2): down, filled, 65% on S, 33% on Ga", "0.06: down, filled, 64% on S, 35% on Ga"], "r²SCAN+rVV10 with spin–orbit coupling": ["0.03 (×4): filled", "2.60: filled"]}, "charge_correction_eV": 0.77, "nearest_atoms": ["In 0.00 0.00 1.18", "S 0.00 2.34 2.36", "S 1.98 -0.86 2.50", "S -1.97 -0.86 2.50", "Ga 0.00 0.29 -1.38", "Ga -1.78 -2.84 1.30", "Ga 1.79 -2.84 1.29", "Ga 1.75 3.32 1.23", "Ga -1.75 3.32 1.23", "Ga -3.61 0.20 1.28", "Ga 3.61 0.20 1.27"]}], "run_times": ["r²SCAN+rVV10 single point in our DFT code (48 atoms): 14 s on 4 vCPUs (AMD EPYC).", "r²SCAN+rVV10 rough relaxations of the search, up to eight in turn, in our DFT code, 16 runs (48 atoms): 27 to 734 s each on 4 vCPUs (AMD EPYC, Intel Xeon).", "relaxations with a learned potential, and not DFT (48 atoms): 6 s on one shared H100.", "relaxations with the learned potential PET-MAD, and not DFT (48 atoms): 79 s on 16 vCPUs (AMD EPYC).", "r²SCAN+rVV10 single point in our DFT code, 6 runs (144 atoms): 38 to 111 s each on 16 vCPUs (AMD EPYC).", "r²SCAN+rVV10 relaxation in our DFT code, 8 runs (144 atoms): 84 to 576 s each on 16 vCPUs (AMD EPYC, Intel Xeon).", "HSE06 single point in our DFT code (144 atoms): 14 s on one H200.", "HSE06 relaxation in our DFT code, 7 runs (144 atoms): 142 to 1,018 s each on 16 vCPUs (AMD EPYC, Intel Xeon).", "HSE06 relaxation in our DFT code, 4 runs (144 atoms): 12 to 31 s each on one H200.", "HSE06 search for a lower electronic state in our DFT code, 3 runs (144 atoms): 589 to 1,208 s each on 32 vCPUs (Intel Xeon).", "r²SCAN+rVV10 search for a lower electronic state in our DFT code, 4 runs (144 atoms): 175 to 210 s each on 16 vCPUs (AMD EPYC, Intel Xeon).", "screened hybrid single point in our DFT code (144 atoms): 35 s on one H200.", "screened hybrid single point with a search for a lower electronic state in our DFT code, 3 runs (144 atoms): 689 to 4,563 s each on 32 vCPUs (AMD EPYC, Intel Xeon).", "rev-vdW-DF2 single point in our DFT code (144 atoms): 43 s on 16 vCPUs (AMD EPYC).", "rev-vdW-DF2 relaxation with a search for a lower electronic state in our DFT code, 5 runs (144 atoms): 55 to 383 s each on 16 vCPUs (AMD EPYC, Intel Xeon).", "r²SCAN+rVV10 spin–orbit single point in our DFT code (144 atoms): 12 s on one H200.", "r²SCAN+rVV10 spin–orbit single point with a search for a lower electronic state in our DFT code, 2 runs (144 atoms): 101 to 129 s each on 32 vCPUs (AMD EPYC, Intel Xeon).", "HSE06 search for a lower electronic state in our DFT code, 2 runs (144 atoms): 33 to 36 s each on one H200.", "screened hybrid single point with a search for a lower electronic state in our DFT code, 2 runs (144 atoms): 45 to 100 s each on one H200.", "r²SCAN+rVV10 spin–orbit single point with a search for a lower electronic state in our DFT code, 2 runs (144 atoms): 16 to 29 s each on one H200."]}